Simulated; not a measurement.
{"material": "amorphous Hf₅₃Zr₄₇ oxynitride with 25% N", "family": "amorphous high-κ oxides", "design": {"base": "Hf", "second": "Zr", "second_percent": 47, "third": null, "third_percent": 0, "fourth": null, "fourth_percent": 0, "nitrogen": 25}, "nominal_atomic_percent": {"Hf": 19.08, "N": 16.0, "O": 48.0, "Zr": 16.92}, "method": "One cell of this glass, which learned potentials quenched from the melt and DFT then relaxed. One cell's values scatter about the glass's. Springs kept the hot anions from pairing. So fast a quench leaves more disorder than a real glass has, and the composition may really crystallise or unmix. VASP then calculated the cells in r²SCAN+rVV10 at one k-point, without spin. A cell counts as relaxed if no force is over 0.15 eV/Å. A learned potential proposes how the ions follow a strain or a field, and directions in which it slides are pinned. That can leave one cell's modulus a fifth too high. The moduli are Voigt's averages, an upper bound. Neighbours are counted within 1.32 times the cation's usual distance to its three nearest anions, and their means are over the cations. The mean bond length averages each kind of bond's median. The formation energy is from the elements' crystals and molecules, whose runs had their own cutoff and k-meshes, with no correction. The electrons' responses are plain r²SCAN's. The spectrum is of independent electrons on a finer mesh, with the empty bands raised by HSE06's shift. Tauc's line is fitted where α is 30,000 to 200,000 per cm, and no gap is given where it ends well below the cells' lowest transitions. The index is at 633 nm, from ε∞ in a finite field, with that spectrum's dispersion.", "check_against_measurements": {"summary": "Against measurements on dense films and bulk glasses of oxides and oxynitrides, this method's mean error, and its root-mean-square error in a change, were: density 1% low and 5% (45 cases); Young's modulus 18% low and 21% (29 cases); index 1% high and 3% (34 cases); dielectric constant κ 3% low and 37% (76 cases); Tauc gap 13% low and 23% (31 cases, and 1 with no value). Over amorphous materials of all sorts, they were 1% high and 2% for 50 bond lengths, and 1% high and 13% for 53 coordination numbers. No formation energy or thermal conductivity was compared.", "properties": {"density": {"bar": "met", "least_change_taken_as_resolved": "12%"}, "Young's modulus": {"bar": "missed, with an error in a change of 21% (23% among films), against a bar of 11% and 64% for predicting no change", "least_change_taken_as_resolved": "26%"}, "refractive index": {"bar": "missed, with an error in a change of 4.1% among films, against a bar of 3.5% and 19% for predicting no change", "least_change_taken_as_resolved": "7%"}, "dielectric constant κ": {"bar": "missed, with an error in a change of 37% (45% among films), against a bar of 15% and 90% for predicting no change", "least_change_taken_as_resolved": "57%"}, "Tauc gap": {"bar": "missed, with an error in a change of 23%, against a bar of 9% and 39% for predicting no change", "least_change_taken_as_resolved": "26%"}, "mean bond length": {"bar": "missed, with an error in a change of 2.7% among films, against a bar of 2% and 22% for predicting no change", "least_change_taken_as_resolved": "4%"}, "mean coordination number": {"bar": "missed, with an error in a change of 13% (15% among films), against a bar of 10% and 69% for predicting no change", "least_change_taken_as_resolved": "17%"}}}, "known_limit": "In the comparison with measurements, five of nine films with much La or Zr had a calculated κ of 1.6 to 1.8 times the measured one, though two of LaLuO₃ had a third too little. So a rise in κ that comes from adding either may not be real.", "atoms_in_the_cell": {"Hf": 19, "N": 16, "O": 48, "Zr": 17}, "density_g_per_cm3": 7.804, "youngs_modulus_gpa": 152.482, "mean_coordination": 6.222, "mean_bond_length_angstrom": 2.144, "formation_energy_ev_per_atom": -3.147, "static_dielectric_constant": 28.636, "refractive_index": 2.36, "tauc_gap_ev": 3.68, "bulk_modulus_gpa": 128.083, "shear_modulus_gpa": 58.575, "electronic_dielectric_constant": 5.288, "hse06_gap_between_levels_at_gamma_ev": 3.69, "failures": [], "structure_from_the_learned_potential": {"cubic_cell_side_angstrom": 10.815, "positions_angstrom": {"Hf": [[9.968, 0.451, 6.37], [9.56, 6.605, 10.168], [0.36, 1.683, 3.532], [7.498, 9.018, 7.496], [10.104, 4.952, 5.71], [6.32, 5.105, 4.708], [8.331, 0.323, 2.182], [1.416, 2.472, 6.338], [4.23, 9.877, 8.647], [6.612, 0.603, 10.073], [0.62, 0.59, 9.284], [6.552, 8.783, 1.049], [10.127, 3.626, 8.65], [3.418, 0.352, 1.623], [4.365, 2.185, 4.674], [2.573, 10.097, 5.158], [0.139, 6.134, 2.404], [5.952, 2.732, 1.653], [1.838, 3.598, 0.065]], "N": [[5.266, 7.055, 1.281], [6.205, 6.02, 6.469], [10.03, 10.715, 3.247], [10.31, 2.848, 5.108], [7.397, 9.435, 2.942], [1.025, 0.646, 5.421], [6.262, 3.093, 5.285], [3.775, 0.377, 3.78], [10.298, 7.749, 3.356], [5.081, 0.877, 8.565], [10.332, 1.783, 7.84], [2.586, 9.248, 1.158], [3.168, 4.404, 9.281], [4.221, 8.302, 4.425], [8.674, 4.659, 9.919], [0.39, 7.305, 8.942]], "O": [[3.097, 6.581, 6.586], [9.283, 5.367, 1.554], [0.263, 7.361, 0.777], [7.17, 6.63, 3.433], [0.191, 10.081, 0.068], [1.176, 8.713, 5.996], [3.562, 2.692, 6.523], [5.634, 8.505, 7.997], [3.132, 4.729, 1.111], [5.795, 4.4, 0.566], [5.185, 1.161, 0.642], [3.659, 9.545, 6.771], [10.689, 2.425, 10.437], [5.963, 6.118, 9.374], [10.616, 10.053, 7.995], [4.232, 2.834, 2.687], [2.304, 10.07, 9.203], [5.403, 0.601, 5.676], [3.055, 7.179, 9.614], [9.358, 2.287, 2.546], [2.225, 2.843, 4.335], [6.628, 8.812, 5.615], [0.847, 5.304, 4.26], [1.875, 8.941, 3.647], [1.53, 0.744, 2.188], [7.905, 10.277, 0.389], [0.646, 6.376, 6.522], [6.839, 1.348, 3.121], [6.029, 3.279, 8.205], [2.266, 6.532, 2.797], [8.592, 7.667, 8.522], [7.692, 2.079, 0.465], [2.034, 1.672, 8.184], [0.56, 4.888, 9.843], [8.423, 4.707, 4.665], [0.797, 4.183, 7.31], [9.156, 6.891, 5.85], [7.183, 4.0, 2.663], [8.868, 4.413, 7.284], [2.729, 1.825, 10.691], [8.158, 1.225, 5.794], [7.983, 7.369, 0.502], [0.763, 3.894, 1.867], [9.045, 9.388, 6.086], [7.561, 0.076, 8.217], [5.606, 9.645, 10.262], [4.326, 5.077, 4.148], [4.975, 9.711, 2.096]], "Zr": [[10.429, 8.05, 7.16], [1.846, 7.12, 4.957], [2.761, 4.446, 3.104], [0.484, 9.473, 2.212], [9.323, 3.437, 0.797], [7.055, 5.8, 1.541], [6.508, 1.665, 6.911], [8.521, 8.105, 4.275], [4.395, 5.773, 10.485], [3.712, 8.009, 2.392], [3.811, 2.547, 8.592], [7.005, 5.037, 8.13], [4.857, 7.609, 6.298], [1.543, 8.521, 10.279], [8.222, 2.731, 4.339], [1.863, 5.903, 8.28], [5.647, 9.989, 4.105]]}}, "structure_relaxed_by_dft": {"cubic_cell_side_angstrom": 10.809, "positions_angstrom": {"Hf": [[9.967, 0.433, 6.435], [9.557, 6.589, 10.198], [0.373, 1.586, 3.573], [7.471, 8.965, 7.493], [10.067, 4.959, 5.689], [6.327, 5.157, 4.763], [8.362, 0.245, 2.173], [1.42, 2.509, 6.336], [4.218, 9.893, 8.66], [6.631, 0.619, 10.034], [0.627, 0.657, 9.333], [6.507, 8.779, 1.017], [10.079, 3.638, 8.668], [3.395, 0.368, 1.587], [4.371, 2.196, 4.64], [2.569, 10.094, 5.157], [0.199, 6.101, 2.369], [6.003, 2.696, 1.632], [1.792, 3.587, 0.055]], "N": [[5.232, 7.068, 1.288], [6.184, 6.046, 6.516], [10.005, 10.562, 3.328], [10.308, 2.86, 5.08], [7.385, 9.37, 2.914], [1.028, 0.655, 5.474], [6.286, 3.104, 5.21], [3.769, 0.373, 3.776], [10.385, 7.662, 3.44], [5.083, 0.891, 8.518], [10.304, 1.788, 7.877], [2.578, 9.249, 1.142], [3.129, 4.4, 9.299], [4.235, 8.298, 4.436], [8.61, 4.672, 9.913], [0.382, 7.3, 8.952]], "O": [[3.06, 6.566, 6.586], [9.337, 5.481, 1.433], [0.284, 7.437, 0.818], [7.169, 6.564, 3.395], [0.168, 10.109, 0.089], [1.178, 8.721, 6.008], [3.569, 2.725, 6.489], [5.612, 8.504, 8.018], [3.072, 4.719, 1.122], [5.713, 4.421, 0.673], [5.169, 1.215, 0.576], [3.651, 9.552, 6.775], [10.652, 2.446, 10.444], [5.941, 6.086, 9.437], [10.634, 10.045, 8.036], [4.271, 2.831, 2.671], [2.299, 10.128, 9.218], [5.411, 0.622, 5.647], [3.036, 7.196, 9.589], [9.435, 2.127, 2.517], [2.226, 2.817, 4.327], [6.629, 8.826, 5.62], [0.876, 5.265, 4.263], [1.9, 8.919, 3.645], [1.505, 0.655, 2.236], [7.878, 10.25, 0.376], [0.599, 6.386, 6.51], [6.867, 1.313, 3.081], [6.069, 3.282, 8.189], [2.291, 6.515, 2.8], [8.577, 7.614, 8.527], [7.687, 2.055, 0.377], [2.033, 1.779, 8.226], [0.509, 4.915, 9.85], [8.39, 4.687, 4.617], [0.749, 4.189, 7.302], [9.091, 6.891, 5.839], [7.543, 3.881, 2.355], [8.849, 4.405, 7.262], [2.602, 1.763, 0.014], [8.183, 1.216, 5.76], [7.942, 7.38, 0.467], [0.697, 3.925, 1.852], [9.046, 9.378, 6.109], [7.561, 0.054, 8.18], [5.562, 9.678, 10.256], [4.342, 5.034, 4.174], [4.961, 9.729, 2.084]], "Zr": [[10.412, 8.056, 7.171], [1.793, 7.115, 4.935], [2.78, 4.429, 3.117], [0.503, 9.409, 2.193], [9.268, 3.468, 0.893], [7.071, 5.809, 1.513], [6.541, 1.665, 6.865], [8.601, 8.186, 4.282], [4.35, 5.775, 10.52], [3.702, 8.024, 2.402], [3.864, 2.605, 8.51], [7.027, 5.063, 8.18], [4.805, 7.627, 6.318], [1.523, 8.553, 10.236], [8.265, 2.721, 4.286], [1.841, 5.903, 8.27], [5.657, 9.99, 4.091]]}}, "run_times": ["melt and quench on the learned potential PET-MAD-S 1.6 (with VASP's single points, to correct its pressure), 6 runs (100 atoms): 5,744 to 8,876 s each on 4 vCPUs (AMD EPYC).", "r²SCAN+rVV10 relaxation in VASP, 6 runs (100 atoms): 529 to 1,305 s each on 16 vCPUs (AMD EPYC).", "r²SCAN response to a field in VASP, 4 runs (100 atoms): 1,483 to 2,143 s each on 16 vCPUs (AMD EPYC).", "r²SCAN+rVV10 force constants in VASP, 4 runs (100 atoms): 546 to 637 s each on 16 vCPUs (AMD EPYC, Intel Xeon).", "r²SCAN+rVV10 elastic constants in VASP, 6 runs (100 atoms): 880 to 1,499 s each on 16 vCPUs (AMD EPYC, Intel Xeon).", "HSE06 levels in VASP, 4 runs (100 atoms): 206 to 336 s each on 16 vCPUs (AMD EPYC).", "r²SCAN optical spectrum in VASP, 4 runs (100 atoms): 595 to 975 s each on 16 vCPUs (AMD EPYC)."]}